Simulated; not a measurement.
{"formula": "FeSnF6", "space_group": "P-1", "property": "surface energy and band edges", "of": {"face": "(1 1 0)", "termination": "F, with 2 F at 1.36 Å beneath it as cut"}, "method": {"name": "r²SCAN+U (U = 2.5 eV on Fe) on a slab, with HSE06 for the band edges that are marked so", "program": "dft", "known_error": "Magnets with a gap are untested, and on ten faces of other crystals ionisation energies were on average 0.8 eV too low in r²SCAN and 0.4 eV off in HSE06, and up to 1.7 and 1.1 too low. No slab in those tests had a U."}, "notes": ["The slab was started in the crystal's magnetic order, and no other was tried at the face.", "The moments are sizes, for each element's outermost atoms, however deep those lie. Each is within a sphere whose radius is about 0.4 of its atom's shortest bond, so a change in that bond at the face changes the value by that alone.", "The cut parts a slightly buckled plane of atoms, and a face that ends in the whole plane can have very different values.", "The cut breaks 6.9 Fe–F (2.07 Å) bonds per nm², for the two new faces together.", "The slab is bare and stoichiometric. A learned potential (PET-OMat) chose its cut and starting positions, from which r²SCAN+U relaxed it, with its middle held. A reconstruction may have been missed.", "The values leave out spin–orbit coupling.", "The remaining notes are on the crystal's structure and ground state.", "In our tests on five chlorides and bromides, the gap in r²SCAN with a U was up to 1.5 eV too narrow. We have tested no fluoride, whose gap may be several eV too narrow.", "r²SCAN+U can choose the wrong magnetic order, or give one to a crystal that really has none.", "With a U, an order of the d orbitals can distort a crystal far more than it really does."], "caution": "Some of these results are doubtful; see the notes after them.", "values": {"surface_energy_J_per_m2": 0.4, "ionisation_energy_eV": 7.05, "electron_affinity_eV": 5.17, "ionisation_energy_hse06_eV": 7.36, "electron_affinity_hse06_eV": 4.85, "gap_at_face_eV": 1.88, "tensile_surface_stress_averaged_over_directions_N_per_m": 0.2, "outer_atoms_move_out_from_slab_middle_A": {"F": 0.01}, "moment_within_spheres_of_topmost_atoms_μB": {"Fe": 3.42}, "their_moment_within_spheres_in_the_crystal_μB": {"Fe": 3.49}}, "structure": {"cell": {"a": 5.111, "b": 5.171, "c": 5.579, "alpha": 63.43, "beta": 63.11, "gamma": 60.94}, "sites": [["Fe", "1a", 0, 0, 0], ["Sn", "1h", 0.5, 0.5, 0.5], ["F", "2i", 0.1246, 0.3868, 0.7454], ["F", "2i", 0.2512, 0.8671, 0.2605], ["F", "2i", 0.3928, 0.7468, 0.7382]], "relaxed_in": "r²SCAN+U (U = 2.5 eV on Fe)", "starting_structure": "a calculated one from the Materials Project", "slab": {"atoms": 80, "thickness_A": 18.9, "surface_cell": {"a": 7.64, "b": 7.64, "gamma": 93.9}}}, "ground_state": {"method": "r²SCAN+U", "program": "dft", "energy_above_hull_meV_per_atom": 0, "magnetic_order": "antiferromagnetic"}, "notes_on_the_results": {"notes": ["In HSE06 the crystal and the slab may have their open shells in different states, so its band edges are less sure.", "In the slab's middle, the orbitals that have a U started from the crystal's own filling. Near its faces they went on from a thinner slab's, which had started from that too. The free atoms were slightly shaken. Some or all of the outer Fe ions ended in another filling than the crystal's. The outer ions' other fillings weren't searched, and one may lie lower.", "The remaining notes are on the crystal's structure and ground state.", "The crystal's relaxation began in space group R-3 with 8 atoms in the primitive cell, and didn't keep that symmetry."]}, "run_times": {"this_property": ["The learned potential PET-OMat, first guess at the structure, which DFT may not use (16 atoms): 10 s on 4 vCPUs (AMD EPYC).", "The learned potential PET-OMat, screening and relaxations of candidate slabs, 4 runs: from 2.1 min (at most 96 atoms, 1 face) to 7.4 min (at most 96 atoms, 13 faces) on 16 vCPUs, summing to 19 min.", "r²SCAN+U relaxation in a fixed cell, 8 runs (spin-polarised): from 37 s (16 atoms, 4×4×4 k-mesh, 5 steps) to 7.6 min (80 atoms, 9 k-points, cell with vacuum, 6 steps) on 16 vCPUs (AMD EPYC), summing to 24 min.", "r²SCAN+U single point, 10 runs (spin-polarised): from 7 s (16 atoms, 63 k-points) to 2.4 min (80 atoms, 9 k-points, cell with vacuum) on 16 vCPUs (AMD EPYC), summing to 7.0 min.", "r²SCAN+U single point with band energies, 2 runs (spin-polarised, cell with vacuum): 2.9 min (48 atoms, 16 k-points, bands at 38 k-points) and 4.8 min (80 atoms, 9 k-points, bands at 20 k-points) on 16 vCPUs (AMD EPYC).", "r²SCAN+U single point with band energies (16 atoms, 32 k-points, bands at 1 k-point, spin-polarised): 17 s on 4 vCPUs (AMD EPYC).", "HSE06 single point (16 atoms, 32 k-points, spin-polarised): 46 s on 16 vCPUs (AMD EPYC).", "HSE06 single point, 2 runs (spin-polarised, cell with vacuum): 61 min (32 atoms, 9 k-points) and 3.0 h (48 atoms, 4 k-points) on 16 vCPUs (AMD EPYC).", "Together these used 80 vCPU-hours.", "These runs were for 3 cuts of its faces together."]}}